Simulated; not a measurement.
{"series": "Defects on N's site in β-Si3N4, at a charge of −1, as scatterers of heat", "what_changes": "the guest", "about": "These values are gathered from the members' own records, and the series may have further members that aren't given here. A pair of members is compared in the methods that have both. The methods disagree on it if two put it in opposite orders, each by more than any stated margin, and it's otherwise too close to tell if one is within that margin. Signs are counted likewise. A percentage is null where the mean size is within the margin. Agreement between methods doesn't show that they're right.", "quantities": [{"quantity": "the thermal resistivity that 1e20 defects per cm³ add at 300 K, in m K/kW", "methods_and_checks": ["Each value is from VASP's force constants in that method, our T-matrix for one defect, and phono3py's Boltzmann equation, with our own sum over the three lowest branches. HSE06 and PBEsol take part of their force constants from r²SCAN, so the three aren't independent. Scattering by free carriers is left out, and for dopants that give them the measured added resistivity is typically four times r²SCAN's. For other impurities r²SCAN's is typically off by a factor of 1.6, either way. Both missed our pass mark of 1.5. Defects nearly always lower the conductivity, so the tally of signs says little here."], "members": [{"member": "C", "note": "It's at 2c (0.3333, 0.6667, 0.25). Our conductivity of pure β-Si3N4 is 1.5 to 2 times the measured one.", "r²SCAN": 0.632, "HSE06": 0.669, "PBEsol": 0.867}, {"member": "O", "note": "It's at 2c (0.3333, 0.6667, 0.25). Our conductivity of pure β-Si3N4 is 1.5 to 2 times the measured one.", "r²SCAN": 3.78, "HSE06": 3.86, "PBEsol": 4.55}, {"member": "S", "note": "It's at 2c (0.3333, 0.6667, 0.25). Our conductivity of pure β-Si3N4 is 1.5 to 2 times the measured one.", "r²SCAN": 4.62, "HSE06": 4.71, "PBEsol": 5.62}, {"member": "Se", "note": "It's at 2c (0.3333, 0.6667, 0.25). Our conductivity of pure β-Si3N4 is 1.5 to 2 times the measured one.", "r²SCAN": 8.03, "HSE06": 8.07, "PBEsol": 9.48}], "agreement": {"all methods": {"on_each_member's_sign": {"agree": 4, "disagree": 0}, "on_each_pair's_order": {"agree": 6, "disagree": 0}}, "HSE06 against r²SCAN": {"on_each_member's_sign": {"agree": 4, "disagree": 0}, "on_each_pair's_order": {"agree": 6, "disagree": 0}, "mean_difference": 0.0618, "mean_absolute_difference_as_percent_of_the_mean_size": 1.4, "mean_absolute_difference_in_changes_between_members_as_percent_of_their_mean_size": 0.9}, "PBEsol against r²SCAN": {"on_each_member's_sign": {"agree": 4, "disagree": 0}, "on_each_pair's_order": {"agree": 6, "disagree": 0}, "mean_difference": 0.864, "mean_absolute_difference_as_percent_of_the_mean_size": 20.2, "mean_absolute_difference_in_changes_between_members_as_percent_of_their_mean_size": 16.8}}}, {"quantity": "the fall in the conductivity, as a mean over directions, at 300 K with 1e20 defects per cm³, in per cent", "methods_and_checks": ["Each value is from VASP's force constants in that method, our T-matrix for one defect, and phono3py's Boltzmann equation, with our own sum over the three lowest branches. HSE06 and PBEsol take part of their force constants from r²SCAN, so the three aren't independent. Scattering by free carriers is left out, and for dopants that give them the measured added resistivity is typically four times r²SCAN's. For other impurities r²SCAN's is typically off by a factor of 1.6, either way. Both missed our pass mark of 1.5. Defects nearly always lower the conductivity, so the tally of signs says little here."], "members": [{"member": "C", "note": "It's at 2c (0.3333, 0.6667, 0.25). Our conductivity of pure β-Si3N4 is 1.5 to 2 times the measured one.", "r²SCAN": 11.6, "HSE06": 12.2, "PBEsol": 12.5}, {"member": "O", "note": "It's at 2c (0.3333, 0.6667, 0.25). Our conductivity of pure β-Si3N4 is 1.5 to 2 times the measured one.", "r²SCAN": 44.1, "HSE06": 44.5, "PBEsol": 42.9}, {"member": "S", "note": "It's at 2c (0.3333, 0.6667, 0.25). Our conductivity of pure β-Si3N4 is 1.5 to 2 times the measured one.", "r²SCAN": 49.0, "HSE06": 49.4, "PBEsol": 48.1}, {"member": "Se", "note": "It's at 2c (0.3333, 0.6667, 0.25). Our conductivity of pure β-Si3N4 is 1.5 to 2 times the measured one.", "r²SCAN": 62.6, "HSE06": 62.6, "PBEsol": 61.0}], "agreement": {"margin": 1.0, "all methods": {"on_each_member's_sign": {"agree": 4, "disagree": 0}, "on_each_pair's_order": {"agree": 6, "disagree": 0}}, "HSE06 against r²SCAN": {"on_each_member's_sign": {"agree": 4, "disagree": 0}, "on_each_pair's_order": {"agree": 6, "disagree": 0}, "mean_difference": 0.35, "mean_absolute_difference_as_percent_of_the_mean_size": 0.8, "mean_absolute_difference_in_changes_between_members_as_percent_of_their_mean_size": 1.1}, "PBEsol against r²SCAN": {"on_each_member's_sign": {"agree": 4, "disagree": 0}, "on_each_pair's_order": {"agree": 6, "disagree": 0}, "mean_difference": -0.7, "mean_absolute_difference_as_percent_of_the_mean_size": 2.7, "mean_absolute_difference_in_changes_between_members_as_percent_of_their_mean_size": 4.9}}}, {"quantity": "the guest's mean stiffness against being moved alone, as a change in per cent from that of the atom that it replaces", "methods_and_checks": ["Each value is from VASP's force constants in that method, our T-matrix for one defect, and phono3py's Boltzmann equation, with our own sum over the three lowest branches. HSE06 and PBEsol take part of their force constants from r²SCAN, so the three aren't independent. Scattering by free carriers is left out, and for dopants that give them the measured added resistivity is typically four times r²SCAN's. For other impurities r²SCAN's is typically off by a factor of 1.6, either way. Both missed our pass mark of 1.5."], "members": [{"member": "C", "note": "It's at 2c (0.3333, 0.6667, 0.25). Our conductivity of pure β-Si3N4 is 1.5 to 2 times the measured one.", "r²SCAN": 14.0, "HSE06": 13.0, "PBEsol": 14.0}, {"member": "O", "note": "It's at 2c (0.3333, 0.6667, 0.25). Our conductivity of pure β-Si3N4 is 1.5 to 2 times the measured one.", "r²SCAN": -19.0, "HSE06": -20.0, "PBEsol": -21.0}, {"member": "S", "note": "It's at 2c (0.3333, 0.6667, 0.25). Our conductivity of pure β-Si3N4 is 1.5 to 2 times the measured one.", "r²SCAN": -33.0, "HSE06": -34.0, "PBEsol": -35.0}, {"member": "Se", "note": "It's at 2c (0.3333, 0.6667, 0.25). Our conductivity of pure β-Si3N4 is 1.5 to 2 times the measured one.", "r²SCAN": -33.0, "HSE06": -35.0, "PBEsol": -36.0}], "agreement": {"margin": 2.0, "all methods": {"on_each_member's_sign": {"agree": 4, "disagree": 0}, "on_each_pair's_order": {"agree": 5, "disagree": 0, "too_close_to_tell": 1}}, "HSE06 against r²SCAN": {"on_each_member's_sign": {"agree": 4, "disagree": 0}, "on_each_pair's_order": {"agree": 5, "disagree": 0, "too_close_to_tell": 1}, "mean_difference": -1.25, "mean_absolute_difference_as_percent_of_the_mean_size": 5.1, "mean_absolute_difference_in_changes_between_members_as_percent_of_their_mean_size": 1.9}, "PBEsol against r²SCAN": {"on_each_member's_sign": {"agree": 4, "disagree": 0}, "on_each_pair's_order": {"agree": 5, "disagree": 0, "too_close_to_tell": 1}, "mean_difference": -1.75, "mean_absolute_difference_as_percent_of_the_mean_size": 7.1, "mean_absolute_difference_in_changes_between_members_as_percent_of_their_mean_size": 5.8}}}]}